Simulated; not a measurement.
{"material": "amorphous Nb₀.₉Zr₀.₁O₂.₄₅ on monolayer WSe₂", "family": "amorphous insulators on monolayer channels", "design": {"channel": "WSe2", "host": "Nb", "guest": "Zr", "share": 0.1, "nitrogen": 0}, "what": "band alignment of amorphous Nb₀.₉Zr₀.₁O₂.₄₅ and monolayer WSe₂, as the mean of 16 stacks", "method": "A stack is periodic, with one perfect trigonal prismatic sheet of 12 formula units between the two faces of a film of the insulator. The film was melted and quenched alone by the learned potential PET-MAD, with every mass set to 25 u, and four hydrogens on each face, which extra anions balance (two H₂O in an oxide). Restraints kept it within 21 Å, the anions apart, and each hydrogen on an anion near its face. That potential, with D3's dispersion, laid the sheet on the film and set the stack's height. Then r²SCAN+rVV10 relaxed its atoms for up to about eight steps at Γ, and r²SCAN at one other k-point lined up the sheet and the film's middle by the potentials at their atoms. The insulator's edges are medians over 6 cells of the glass alone, which PET-MAD quenched and r²SCAN relaxed. They are from PBE0 with 1/ε∞ of exact exchange, in one snapshot of PET-MAD's zero-point and 300 K vibrations. The sheet is cut from the 2H crystal, as r²SCAN+rVV10 relaxes that. Its edges are the free sheet's in HSE06, each moved as spin–orbit coupling moves r²SCAN's. The code is our DFT code, but for the crystal, the spin–orbit shifts and the glass's ε∞, which are VASP's. VASP is version 6.6.1, in our patched build r9 for the channel, and our patched build r10 for the permittivity. Stacks and cells of the glass are tested by their structures, with limits of our own, and those that fail are left out of the means. A stack fails if its film flew apart in the melt, if its film is polarised, if it holds a molecule of N₂, or if it partly crystallised. A cell of the glass fails for either of the last two reasons, and also counts as partly crystallised if neighbouring cations' bond-order vectors q₆ overlap by over 0.5 on average. One with a bond between two anions is also run in r²SCAN on 2×2×2 k-points, and fails unless it has a gap of at least 0.5 eV there. Any that fail several tests are counted under only one. The method's own check against measurements was made without these tests. A film counts as polarised if its ions' formal charges, such as −2 for O, add up to a dipole of over 15 e Å, or if its potential varies by over 1 eV with depth. That potential is r²SCAN's at the atoms, less the bulk glass's, averaged over each of six layers 3 Å deep, and without the part that the two surfaces share in the median of this design's films. In 2 of the 6 cells of the glass that count, the conduction edge passes over a different number of empty levels in the snapshot than at rest, so its shift with the vibrations is partly a change of level. PET-MAD gives forces in two ways, as the gradient of its energy and by a quicker direct prediction, which needn't agree with it. The glass alone was quenched with the gradient. The stacks, and the glasses in the method's own check against measurements, were quenched with the direct forces. The optical permittivity is from r²SCAN in VASP.", "check_against_measurements": {"summary": "This method failed its check, against 20 barriers for holes by photoemission on MoS₂ and WS₂ of one or more layers. A change of insulator was 1.31 eV off (root mean square), where 0.5 was allowed and predicting no change gives 1.28. The values were 1.0 eV off, and the worst, one each of TiO₂ and ZnO, 2.5 eV. Three changes of channel on silica were 0.95 eV off, against 0.57. Six conduction edges by internal photoemission were from 0.4 eV too low to 1.4 eV too high. These figures are from before hydrogen was tethered to the anions in the melt. The channel's gap, which the barrier for electrons subtracts, is unchecked, as are the density, the permittivity and the bonds.", "properties": {}}, "caveats": ["A stack has a gap if r²SCAN gives it over 0.3 eV at its one k-point. The others are averaged in, and the mean is unsound if they are the majority.", "By our own rule, a cell is partly crystallised if its cations' strongest Bragg peak is over half a perfect crystal's. Glassy ones have 0.15 to 0.4 of it, and some lie between.", "The hybrid's gaps of these glasses can miss those of real films by about 2 eV either way. Silica's is 9.9 eV against a measured 8.9 (Afanas'ev and Stesmans, 2000).", "The quick quench leaves defects in some films, such as molecules of water, or silicon with under four anions."], "caution": "Some of these results are doubtful; see the notes after them.", "percent_of_stacks_with_a_gap": 100.0, "channel_gap_ev": 1.763, "values": {"electron_barrier_ev": -0.62, "hole_barrier_ev": 3.754, "insulator_gap_ev": 4.896, "density_g_cm3": 4.006, "optical_permittivity": 4.202}, "standard_errors_of_sampling": {"electron_barrier_ev": 0.085, "hole_barrier_ev": 0.105, "insulator_gap_ev": 0.07, "density_g_cm3": 0.039, "optical_permittivity": 0.063}, "standard_deviation_between_stacks_ev": 0.292, "with_the_glass_edges_from": {"r2scan": {"electron_barrier_ev": -1.237, "hole_barrier_ev": 2.933}, "hse06": {"electron_barrier_ev": -0.908, "hole_barrier_ev": 3.63}, "dielectric_dependent_pbe0_at_rest": {"electron_barrier_ev": -0.578, "hole_barrier_ev": 3.964}}, "tests_of_the_structures": {"stacks": {"calculated": 16, "passed": 16}, "cells_of_the_glass": {"calculated": 6, "passed": 6}}, "estimate_for_four_sheets": {"how": "No such stack was calculated. Four free sheets' edges are placed by the potentials at their outermost sheet's atoms, in the monolayer's line-up. They are from a 6×6 k-mesh, which can widen the gap by about 0.1 eV.", "electron_barrier_ev": -0.504, "hole_barrier_ev": 3.811, "channel_gap_ev": 1.59}, "definitions": "The barrier for holes is the channel's valence edge less the insulator's, and that for electrons is the insulator's conduction edge less the channel's. By our own rule, the glass's valence edge passes over one filled level for every 20 anions, which in oxides usually puts it 0.2 to 0.7 eV under the highest, and with nitrogen can put it further. Its conduction edge passes over up to as many empty levels that are spread over fewer than ten atoms.", "notes_on_the_results": {"caveats": ["The barriers rest on the dipoles of the film's faces, which the potential and the assumed amount of hydrogen set, and the standard errors leave that out. The potential feels no long-range field, and nothing keeps a film unpolarised. So a stack's barriers are for the film's middle, between faces whose own can differ by up to 1 eV in the stacks that count. An insulator that is grown on a sheet may meet it quite differently, and its screening of the sheet's gap isn't included."]}, "run_times": ["r²SCAN and HSE06 on the channel in our DFT code, 2 runs (3 to 12 atoms): 24 to 45 s each on 16 vCPUs (AMD EPYC, Intel Xeon).", "melt and quench of the film with PET-MAD, 16 runs (126 atoms): 1,323 to 2,198 s each on 4 vCPUs (AMD EPYC, Intel Xeon).", "relaxation of the sheet on the film with PET-MAD and D3, 16 runs (162 atoms): 362 to 617 s each on 4 vCPUs (AMD EPYC).", "r²SCAN+rVV10 relaxation of the stack in our DFT code, 16 runs (162 atoms): 83 to 494 s each on 16 vCPUs (AMD EPYC, Intel Xeon).", "melt, quench and vibrations of the glass with PET-MAD, on its energy's gradient, 6 runs (100 atoms): 3,254 to 3,373 s each on 4 vCPUs (AMD EPYC).", "r²SCAN relaxation of the glass in our DFT code, 6 runs (100 atoms): 130 to 1,316 s each on 16 vCPUs (AMD EPYC, Intel Xeon).", "levels of the glass in our DFT code, once with HSE06 and twice with dielectric-dependent PBE0, 6 runs (100 atoms): 239 to 862 s each on 16 vCPUs (AMD EPYC, Intel Xeon)."]}